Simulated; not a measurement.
{"formula": "In2Se5", "space_group": "I4/m", "property": "surface energy and band edges", "of": {"face": "(1 1 0)", "termination": "half a plane of Se, with Se at 0.64 Å and In2Se2 at 2.60 Å beneath it as cut"}, "method": {"name": "r²SCAN+rVV10 on a slab, with HSE06 for the band edges that are marked so", "program": "dft", "known_error": "In our tests on ten faces, ionisation energies were on average 0.4 eV off in HSE06 and 0.8 in r²SCAN, and up to 1.1 and 1.7 too low (MgO), and seven faces' affinities 0.3 and 0.4 eV off on average, and up to 0.9 and 1.2; the surface energy is untested."}, "notes": ["The band edges are the crystal's own, and leave out the face's states in the gap.", "The cut leaves half of one plane on each side, and a face that ends in a whole plane can have very different values.", "The cut breaks 5.5 Se–Se (2.67 Å) bonds per nm², for the two new faces together.", "The slab is bare and stoichiometric. A learned potential (PET-OMat) chose its cut and starting positions, from which r²SCAN+rVV10 relaxed it, with its middle held. A reconstruction may have been missed.", "The remaining notes are on the crystal's structure and ground state.", "The gap in r²SCAN+rVV10 is typically 20 to 30% too narrow, by our tests."], "caution": "The crystal's structure or ground state is in some doubt; see the notes after the results.", "values": {"surface_energy_J_per_m2": 0.31, "ionisation_energy_eV": 5.96, "electron_affinity_eV": 4.4, "ionisation_energy_hse06_eV": 6.18, "electron_affinity_hse06_eV": 4.24, "gap_at_face_eV": 1.33, "filled_surface_states_above_valence_top_eV": 0.24, "tensile_surface_stress_averaged_over_directions_N_per_m": 0.0, "outer_atoms_move_out_from_slab_middle_A": {"Se": -0.52}}, "structure": {"cell": {"a": 7.345, "c": 7.001}, "sites": [["In", "4d", 0, 0.5, 0.25], ["Se", "2a", 0, 0, 0], ["Se", "8h", 0.1874, 0.3115, 0]], "relaxed_in": "r²SCAN+rVV10", "starting_structure": "a calculated one from the Open Quantum Materials Database", "slab": {"atoms": 56, "thickness_A": 20.8, "surface_cell": {"a": 7.0, "b": 10.39, "gamma": 90.0}}}, "ground_state": {"method": "r²SCAN+rVV10", "program": "dft", "energy_above_hull_meV_per_atom": 43, "magnetic_order": "none"}, "notes_on_the_results": {"notes": ["The remaining notes are on the crystal's structure and ground state.", "Another structure of this formula, one built by analogy with a form of In₂Te₅, in space group Cc, lies 24 meV per atom below the crystal."]}, "run_times": {"this_property": ["The learned potential PET-OMat, first guess at the structure, which DFT may not use (7 atoms): 8 s on 4 vCPUs (Intel Xeon).", "The learned potential PET-OMat, screening and relaxations of candidate slabs, 3 runs (at most 128 atoms): from 39 s (1 face) to 4.0 min (12 faces) on 16 vCPUs, summing to 5.4 min.", "r²SCAN+rVV10 relaxation in a fixed cell, 6 runs (cell with vacuum): from 19 s (28 atoms, 9 k-points, 4 steps) to 52 s (56 atoms, 6 k-points, 6 steps) on 16 vCPUs (AMD EPYC), summing to 3.3 min.", "r²SCAN+rVV10 single point, 7 runs (cell with vacuum): from 15 s (21 atoms, 16 k-points) to 24 s (28 atoms, 16 k-points) on 16 vCPUs (AMD EPYC), summing to 2.2 min.", "r²SCAN+rVV10 single point, 5 runs: from 10 s (7 atoms, 63 k-points) to 20 s (28 atoms, 4 k-points, cell with vacuum) on 4 vCPUs (AMD EPYC), summing to 67 s.", "r²SCAN+rVV10 single point with band energies, 3 runs (cell with vacuum): from 40 s (42 atoms, 9 k-points, bands at 16 k-points) to 57 s (56 atoms, 6 k-points, bands at 14 k-points) on 16 vCPUs (AMD EPYC), summing to 2.4 min.", "r²SCAN+rVV10 single point with band energies, 2 runs (7 atoms, bands at 1 k-point): 6 s (45 k-points) and 6 s (32 k-points) on 4 vCPUs (AMD EPYC).", "HSE06 single point with band energies (7 atoms, 45 k-points, bands at 5 k-points): 14 s on 16 vCPUs (AMD EPYC).", "HSE06 single point, 3 runs (4 k-points, cell with vacuum): from 22 s (21 atoms) to 2.5 min (42 atoms) on 16 vCPUs (AMD EPYC), summing to 3.5 min.", "Together these used 4.6 vCPU-hours.", "These runs were for 3 cuts of its faces together."]}}